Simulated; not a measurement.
{"formula": "WMoSe2S2", "space_group": "P-6m2", "property": "refractive index and optical absorption", "method": {"name": "r²SCAN+rVV10 by independent particles, moved to HSE06's gap, without excitons, local fields, phonons or spin–orbit coupling", "program": "dft", "known_error": "In our tests on 54 crystals with direct gaps over 1.2 eV, it missed the refractive index measured below the gap by 3% on average, while Abbe numbers were about a quarter too high, and absorption near the edge was often only half the measured."}, "notes": ["Local fields would lower the index and the absorption most for light polarised perpendicular to its layers. In our tests on four layered semiconductors, that index less the one within the layers was 0.2 to 0.6 too high, so a large birefringence may be half the real one, and a small one many times too small or of the wrong sign. If p, d or f levels of W form a band edge, spin–orbit coupling mixes them, which can brighten a weak or forbidden transition, though not one that parity forbids, and can shrink the spread between polarisations.", "The remaining notes are on the crystal's structure and ground state.", "With spin–orbit coupling a gap in r²SCAN+rVV10 is usually too narrow, so it needn't be nearer the real one than the gap without."], "caution": "Some of these results are doubtful; see the notes after them.", "structure": {"cell": {"a": 3.236, "c": 12.781}, "sites": [["W", "1a", 0, 0, 0], ["Mo", "1d", "1/3", "2/3", 0.5], ["Se", "2h", "1/3", "2/3", 0.1321], ["S", "2g", 0, 0, 0.3798]], "relaxed_in": "r²SCAN+rVV10", "starting_structure": "a calculated one from the Alexandria database"}, "values": {"refractive_index_at_long_wavelengths": 3.52, "electronic_permittivity": 12.4, "refractive_index_at_589_nm": 4.38, "refractive_index_at_589_nm_by_polarisation": {"across c": 4.83, "along c": 3.34}, "birefringence_at_long_wavelengths": 0.747, "birefringence_at_589_nm": 1.484, "abbe_number": null, "onset_of_direct_absorption_at_1_per_μm_eV": 1.81, "onset_above_band_gap_eV": 0.92, "onset_of_direct_absorption_at_10_per_μm_eV": 2.15, "direct_absorption_at_589_nm_per_μm": 7.8, "efficiency_of_an_ideal_solar_cell_0.5_μm_thick_by_direct_absorption_percent": 11.7}, "ground_state": {"method": "r²SCAN+rVV10", "program": "dft", "energy_above_hull_meV_per_atom": 44, "magnetic_order": "none"}, "notes_on_the_results": {"notes": ["Every transition is moved up by 0.24 eV, which makes the least direct gap 0.90 eV, as in HSE06. That is also its band gap, to within 0.02 eV.", "The transition across r²SCAN+rVV10's least direct gap, at K, is weak: its Kane energy 2|p|²/m is 0.02 eV, as a mean over polarisations (0.03 across c and 0.00 along c). The first transition at that point whose mean Kane energy is 1 eV or more lies 0.94 eV higher.", "Direct absorption that is under 1 per μm, but can still matter in a thick piece, begins at the least direct gap of 0.90 eV.", "Some polarisation reaches 1 per μm at 1.81 eV, and at 2.29 eV all of them do, a spread of 0.49 eV. By axis, it is first reached at 1.81 eV across c and 2.29 eV along c.", "Up to 8 eV, the mean ε₂, smoothed by 0.1 eV, has peaks of 18 at 3.2 eV, 14 at 4.9 eV and 14 at 6.1 eV.", "Light of 589 nm lies above the direct gap, so the index there is the real part of a complex one, which we haven't tested and which can change fast with the wavelength. The mean index rises by 0.0873 from 656 to 486 nm, for an Abbe number of 38.8, which doesn't count, since the crystal absorbs at or near those wavelengths.", "Sunlight (AM1.5G) offers 52.1 mA/cm² above the band gap of 0.89 eV, of which a film 500 nm thick on a mirror, with no reflection at its front, absorbs 21.8. With only the radiative loss of a perfect absorber with that gap, a film's efficiency would be 11.7%.", "Spin–orbit coupling, which is left out, narrows the least direct gap by 0.29 eV, and may move the onsets by as much. The absorption at 589 nm could then be much stronger. A solar cell's efficiency could be far from this one.", "The onsets share the error of HSE06's gap. In our tests on 27 semiconductors to which it gave under 1 eV, HSE06 missed the measured gap by 0.2 eV on average.", "The remaining notes are on the crystal's structure and ground state.", "Another structure of this formula, one from the Materials Project in space group P3m1, lies 13 meV per atom below the crystal.", "At its size, the gap in r²SCAN+rVV10 is typically 20 to 40% too narrow, by our tests, and can be under half the real one."]}, "run_times": {"this_property": ["HSE06 single point with band energies (6 atoms, 243 k-points, bands at 3 k-points): 36 s on 16 vCPUs (Intel Xeon).", "HSE06 single point (6 atoms, 243 k-points): 28 s on 16 vCPUs (Intel Xeon).", "r²SCAN+rVV10 single point with independent-particle optics (6 atoms, 363 k-points, 70 bands, k·p interpolation between the k-points): 31 s on 4 vCPUs (Intel Xeon).", "r²SCAN+rVV10 single point with independent-particle optics (6 atoms, 363 k-points, 1 k-point for the optics, 20 empty bands): 17 s on 4 vCPUs (Intel Xeon).", "Together these used 20 vCPU-minutes."]}}